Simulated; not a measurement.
{"formula": "Pd2InO4", "space_group": "I4_1/a", "property": "plasma frequency and Fermi velocity", "method": {"name": "r²SCAN", "program": "The DFT code and BoltzTraP2 26.3.1", "known_error": "In our tests on 28 metals, its plasma frequencies missed the measured ones by 13% in the median and were mostly too high, most of all in the magnets Fe and FeSn, at 1.7 and 2.6 times the measured."}, "notes": ["BoltzTraP2 interpolated the bands from 476 irreducible k-points. The sums over the Fermi surface are at 300 K, without spin–orbit coupling. The plasma frequency is Drude's, unscreened. All electrons are taken to have one mean free path λ, which isn't calculated. Correlations that make electrons heavier are left out."], "values": {"plasma_frequency_eV": 3.1, "rms_fermi_velocity_1e5_m_per_s": 5.05, "resistivity_times_mean_free_path_1e-16_ohm_m2": 27.4, "lowest_plasma_frequency_eV": 0.43, "highest_plasma_frequency_eV": 3.79, "resistivity_times_mean_free_path_along_best_axis_1e-16_ohm_m2": 18.6, "resistivity_times_mean_free_path_along_worst_axis_1e-16_ohm_m2": 628}, "structure": {"origin_choice": 2, "cell": {"a": 5.64, "c": 9.983}, "sites": [["Pd", "8c", 0, 0, 0], ["In", "4b", 0, 0.25, 0.625], ["O", "16f", 0.1692, 0.0653, 0.827]], "relaxed_in": "r²SCAN", "starting_structure": "a calculated one, made by putting other elements into a structure from the Materials Project or the Crystallography Open Database and relaxing it with the learned potential PET-OMat"}, "ground_state": {"method": "r²SCAN", "program": "dft", "energy_above_hull_meV_per_atom": 32, "magnetic_order": "none"}, "notes_on_the_results": {"notes": ["The plasma frequency is 3.79 eV in the ab plane and 0.43 along c, with a root mean square of 3.10. On their own k-mesh, these sums have 0.16 states per eV and atom at the Fermi level.", "The resistivity times λ is 18.6 × 10⁻¹⁶ Ω m² in the ab plane and 628 along c, with a harmonic mean of 27.4."]}, "run_times": {"this_property": ["r²SCAN single point with band energies, 5 runs (14 atoms, 300 k-points): from 9 s (bands at 67 k-points) to 23 s (bands at 320 k-points) on 16 vCPUs (AMD EPYC), summing to 83 s.", "BoltzTraP2, band interpolation and Boltzmann transport, 3 runs (14 atoms, 4 bands): from 3 s (67 irreducible k-points) to 4 s (476 irreducible k-points) on 4 vCPUs (AMD EPYC), summing to 11 s.", "Together these used 23 vCPU-minutes."]}}